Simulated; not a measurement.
{"property": "binding energies and charge levels of a defect pair", "host": "wurtzite GaN", "formula": "GaN", "space_group": "P6_3mc", "defect": "S on a site of N next to Zn on a site of Ga", "symbol": "S_N–Zn_Ga", "method": "The defects' values and the gaps are calculated by DFT, and not measured. The main ones are the hybrid HSE06's, with r²SCAN's beside them where those were obtained. The program is the DFT code, a plane-wave PAW code, at 420 eV, with one mean-value k-point in each supercell. In every functional the cell is held at r²SCAN's lattice, and the host's sites and the distances between them are r²SCAN's. At each charge r²SCAN relaxed many starts in the small cell (sites, bonds made or broken, spins and random moves), and the best of those in the main cell. HSE06 then relaxed the best few at the charges that might be stable, with further starts where a carrier might settle on one atom. Charged cells have Kumagai and Oba's correction (Phys. Rev. B 89, 195205), by our own code, with the static permittivity. Band edges are the perfect crystal's in the same functional, a hybrid's from a coarse mesh plus r²SCAN's change to a fine one, and they aren't shifted to the measured gap. As a check of the size, r²SCAN's lowest structures were relaxed again in the large cell. There is no spin–orbit coupling, dispersion term or vibrational energy. Each run's spin is collinear and fixed. Open shells with no net spin were tried only on dangling bonds in a covalent crystal, or where some moments had turned over by themselves. Holes on separate anions were mostly tried only with parallel spins, so their net spin is undecided.", "known_error": "Against 60 measured levels of pairs, most of them in Si and none a deep one in an oxide, this method's HSE06 missed by 0.09 eV on average and by at most 0.42, so close levels or spins may be in the wrong order, and 14 of the 60 came out metastable or at or beyond a band's edge. Against 18 measured binding energies HSE06 missed by 0.21 eV on average and by at most 0.74, nearly always binding too strongly. Other functionals' values weren't checked against measurements. Levels in wide-gap oxides and nitrides are probably less sure, since they move with the share of exact exchange. The large cell moved about 95% of r²SCAN's levels and bindings by 0.09 eV or less, though it tends to move a layered host's further. Searching 61 defects again, with three times the random moves, found a lower state in HSE06 for 5 of them, by 0.2 to 0.5 eV, and at 7 of 183 stable charges.", "definitions": "The two parts are nearest neighbours of their kinds of site, and an interstitial lies beside its partner or on an atom beside it. A binding energy is the separate parts' energy less the pair's, so it's positive where they attract. At a fixed charge the parts share it in the cheapest way that their counted states allow, which may leave a hole (h⁺) or an electron (e⁻) to the crystal. At a given Fermi level each has its own stable charge, and electrons come and go at that level. A neutral defect is the lowest of its neutral state and its charged ones with their carriers given to the crystal, at the band's edge or self-trapped. Each charge has the lowest sites, shape and spin that were found for it, so a level may join states on unlike sites. Levels are thermodynamic. Stable charges, structures and unlabelled values are HSE06's. A level at or just beyond an edge is of a localised state, and may lie inside the real gap, above all where HSE06's is too narrow. Another functional's values are for the same charges, from its own valence band, and may lie outside its own gap. They're left out where no such state was obtained in it, or its lowest isn't counted. A state isn't counted if a carrier has over 30% of its weight spread on the far half of the atoms, so shallow, hydrogen-like levels are missing, and such a donor or acceptor shows as charged across the gap. Nor is one in which the host breaks down at an extreme charge, by joining its anions with more holes than the parts bring or by further atoms leaving their sites, though most that have a milder charge's shape do count, as do most pairs with v_O at +2. Such states weren't searched in full. A state's energy is its cell's less the perfect cell's, with its electrons exchanged at the valence band's top and no reservoir for its atoms. Its nearest atoms are in Å from its middle. An atom's moment is the spin in its share of the cell, which can be a neighbour's dangling bond's. A small v is a vacancy.", "notes_with_values_in_HSE06_unless_they_name_another_method": [], "band_gap_eV": {"HSE06": 3.2, "r2SCAN": 2.35}, "binding_energies": {"at_fixed_charge": [{"reaction": "S_N(+1) + Zn_Ga(-1) → S_N–Zn_Ga(0)", "binding_eV": {"HSE06": 0.84, "r2SCAN": 0.84, "r2SCAN_in_the_large_cell": 0.84}}], "by_fermi_level_in_HSE06": [{"fermi_level": "the valence band's top", "reaction": "S_N(+1) + Zn_Ga(0) + e⁻ → S_N–Zn_Ga(0)", "binding_eV": {"HSE06": 0.5}}, {"fermi_level": "mid-gap", "reaction": "S_N(+1) + Zn_Ga(-1) → S_N–Zn_Ga(0)", "binding_eV": {"HSE06": 0.84}}, {"fermi_level": "the conduction band's bottom", "reaction": "S_N(+1) + Zn_Ga(-1) → S_N–Zn_Ga(0)", "binding_eV": {"HSE06": 0.84}}], "between_neutral_defects_in_HSE06": {"binding_eV": {"HSE06": 3.7}, "with_their_carriers_in_the_crystal": ["S_N(+1)"]}, "further_apart_in_r2SCAN": {"charge": 0, "about": "Some pairings beyond nearest neighbours, on the nearest pair's kinds of site, each relaxed once at its spin, with no search. A negative energy means that it's bound more strongly.", "pairings": [{"sites_apart_Å": 3.23, "energy_above_the_nearest_pair_eV": {"r2SCAN": 0.33}}, {"sites_apart_Å": 3.73, "energy_above_the_nearest_pair_eV": {"r2SCAN": 0.44}}, {"sites_apart_Å": 3.74, "energy_above_the_nearest_pair_eV": {"r2SCAN": 0.45}}, {"sites_apart_Å": 3.74, "energy_above_the_nearest_pair_eV": {"r2SCAN": 0.46}}, {"sites_apart_Å": 4.54, "energy_above_the_nearest_pair_eV": {"r2SCAN": 0.49}}]}}, "stable_charges_in_HSE06": [0], "charge_transition_levels": [], "parts_alone": {"S_N": {"stable_charges_in_HSE06": [1], "charge_transition_levels": []}, "Zn_Ga": {"stable_charges_in_HSE06": [0, -1], "charge_transition_levels": [{"transition": "(0/-1)", "above_valence_band_eV": {"HSE06": 0.34, "r2SCAN": 0.2, "r2SCAN_in_the_large_cell": 0.19}, "below_conduction_band_in_HSE06_eV": 2.86}]}}, "states": [{"method": "HSE06", "charge": 1, "stable_for_fermi_levels_eV": null, "net_spin_μB": 1, "structure": "One S lies on a 4-fold site of N, with 3 Ga at 2.24 to 2.25 Å and 1 Zn at 2.27 Å. One Zn lies 0.34 Å from a 4-fold site of Ga, with 3 N at 1.95 to 2.01 Å and 1 S at 2.27 Å. Those two atoms are 2.27 Å apart. Its largest moments, in μB, are 0.23 on N.", "energy_eV": {"HSE06": -52.592}, "of_which_Kumagai_Oba_correction_eV": 0.178}, {"method": "HSE06", "charge": 0, "stable_for_fermi_levels_eV": [0.0, 3.2], "net_spin_μB": 0, "structure": "One S lies on a 4-fold site of N, with 3 Ga at 2.23 to 2.25 Å and 1 Zn at 2.28 Å. One Zn lies 0.35 Å from a 4-fold site of Ga, with 3 N at 1.98 Å and 1 S at 2.28 Å. Those two atoms are 2.28 Å apart.", "energy_eV": {"HSE06": -52.659}, "of_which_Kumagai_Oba_correction_eV": 0, "nearest_atoms": ["S -0.93 -0.53 -0.39", "Zn 0.93 0.53 0.39", "N 0.67 2.32 -0.40", "N 2.35 -0.59 -0.40", "N 0.66 0.38 2.34", "Ga -0.95 -2.64 0.35", "Ga -2.76 0.50 0.36", "Ga -0.94 -0.54 -2.63"], "next_state_found": {"method": "HSE06", "higher_by_eV": {"HSE06": 0.04}, "net_spin_μB": 0, "structure": "One Zn lies 0.36 Å from a 4-fold site of Ga, with 3 N at 1.98 Å and 1 S at 2.28 Å. One S lies on a 4-fold site of N, with 3 Ga at 2.23 Å and 1 Zn at 2.28 Å. Those two atoms are 2.28 Å apart."}}], "search": {"charges_tried": [-2, -1, 0, 1, 2], "r2SCAN_relaxations_in_the_small_cell": 226, "r2SCAN_relaxations_in_the_main_cell": 9, "HSE06_relaxations": 6}, "host_crystal": {"lattice": "relaxed in r²SCAN", "primitive_cell_Å": ["3.1830 0.0000 0.0000", "-1.5915 2.7566 0.0000", "0.0000 0.0000 5.1833"], "atoms_Å": ["Ga 0.0000 1.8377 0.0001", "Ga 1.5915 0.9189 2.5917", "N 0.0000 1.8377 1.9530", "N 1.5915 0.9189 4.5447"], "static_permittivity_in_r2SCAN_xx_yy_zz": [9.6, 9.6, 10.6], "supercells": {"small": {"atoms": 72, "nearest_image_Å": 9.9}, "main": {"atoms": 156, "nearest_image_Å": 12.6, "matrix": [[3, -1, 1], [-2, -3, 2], [1, -2, -2]], "k_point": [0.23, 0.27, 0.25]}, "large": {"atoms": 312, "nearest_image_Å": 16.4}}}, "run_times": ["search of many r²SCAN relaxations, four at a time, in the small cell, 9 runs (72 atoms): 372 to 831 s each on 16 vCPUs (AMD EPYC).", "r²SCAN relaxation, in the main cell, 16 runs: 49 to 306 s each on 8 vCPUs (AMD EPYC).", "HSE06 band edges, in the primitive cell (4 atoms): 11 s on 32 vCPUs (AMD EPYC).", "r²SCAN band edges, in the primitive cell, 2 runs (4 atoms): 6 to 9 s each on 32 vCPUs (AMD EPYC).", "HSE06 relaxation, in the main cell, 7 runs: 6 to 17 s each on one H100.", "r²SCAN relaxation, in the large cell: 58 s on 32 vCPUs (AMD EPYC).", "r²SCAN relaxation, in the large cell, 2 runs: 6 to 9 s each on one H100."]}